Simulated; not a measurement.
{"formula": "Fr2WBr6", "space_group": "Fm-3m", "property": "effective masses", "method": {"name": "r²SCAN+U+rVV10 without spin–orbit coupling or phonons, as the bare bands' conductivity masses, averaged over each edge's carriers at 300 K", "program": "The DFT code and BoltzTraP2 26.3.1"}, "notes": ["The distance to the next band is the least at one k-point, among the states within 0.1 eV of the edge.", "The masses are averaged over magnetic domains.", "Spin–orbit coupling on its heavy atoms can change the masses markedly.", "The moments are held in their order, which a real crystal may have lost at 300 K. Another order, even of nearly the same energy, can halve or double a heavy mass.", "These masses can depend strongly on the U, and with the same U two codes differed by a quarter in one of our tests. Real carriers in such a crystal may hop as small polarons, which are left out.", "The remaining notes are on the crystal's structure and ground state.", "Nearly all the compounds of Fr from which the hull is built are copies of like elements' compounds, so a missing competing phase is likelier than usual.", "The magnetic orders were compared without spin–orbit coupling, which is strong on W, and can change which is lowest.", "r²SCAN+U+rVV10 can choose the wrong magnetic order, or give one to a crystal that really has none."], "caution": "Some of these results are doubtful; see the notes after them.", "structure": {"cell": {"a": 10.802}, "sites": [["Fr", "8c", 0.25, 0.25, 0.25], ["W", "4a", 0, 0, 0], ["Br", "24e", 0.2372, 0, 0]], "relaxed_in": "r²SCAN+U+rVV10 (U = 3 eV on W)", "starting_structure": "a guess, made by putting other elements into another crystal's structure, with its cell estimated from like compounds, by learned potentials and a fit to DFT's volumes"}, "values": {"electron_mass_mₑ": 14, "electron_density_of_states_mass_mₑ": 7.2, "effective_density_of_conduction_states_at_300_K_per_cm3": 4.8e+20, "distance_to_the_next_conduction_band_of_its_spin_eV": 1.0, "hole_mass_mₑ": 4.9, "hole_density_of_states_mass_mₑ": 4.6, "effective_density_of_valence_states_at_300_K_per_cm3": 2.4e+20, "distance_to_the_next_valence_band_of_its_spin_eV": 0.02}, "ground_state": {"method": "r²SCAN+U+rVV10", "program": "dft", "energy_above_hull_meV_per_atom": 0, "magnetic_order": "antiferromagnetic"}, "notes_on_the_results": {"notes": ["The magnetic cell is twice as large as the crystal's primitive cell. That folds the bands, so the next band can be the same one, brought from another wavevector.", "The remaining notes are on the crystal's structure and ground state.", "The spins lie 7.6 Å or more apart and hardly couple, so they would be paramagnetic at all but the lowest temperatures.", "The gap in r²SCAN+U+rVV10 may be too narrow, but a U on Mo or W can also open a gap in a crystal that is really a metal."], "on_the_method": {"known_error": "We have no test on magnets or on bands as narrow as its electrons' and holes', whose masses depend strongly on the functional and the U, and whose real carriers often hop as small polarons."}}, "run_times": {"this_property": ["r²SCAN+U+rVV10 single point with band energies, 5 runs (18 atoms, 64 k-points, spin-polarised): from 32 s (bands at 55 k-points) to 3.7 min (bands at 320 k-points) on 16 vCPUs, summing to 12 min.", "BoltzTraP2, band interpolation and Boltzmann transport (18 atoms, 12 bands, 272 irreducible k-points): 7 s on 4 vCPUs (AMD EPYC).", "Together these used 3.3 vCPU-hours."]}}